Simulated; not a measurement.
{"formula": "MnTaO4", "space_group": "P-1", "property": "quasiparticle band gap", "method": {"name": "G₀W₀ from r²SCAN, without phonons or spin–orbit coupling, but for the values that name the coupling", "program": "VASP 6.6.1", "known_error": "In our tests on 16 magnetic insulators of 3d metals, G₀W₀ from r²SCAN missed the measured gap, mostly an optical one, by 0.35 eV on average and by 1.1 at worst, and was usually too narrow."}, "notes": ["The d orbitals of Mn are filled as in the ground state, but neither r²SCAN nor G₀W₀ has a U.", "Whether the gap is direct is judged in the zone of the magnetic cell, which is twice as large as the crystal's primitive cell and folds its bands.", "VASP gives the quasiparticle levels, in the ground state's magnetic order, and our own scripts extrapolate them in k-points and basis and interpolate them between k-points.", "The remaining notes are on the crystal's structure and ground state.", "r²SCAN+U can choose the wrong magnetic order, or give one to a crystal that really has none."], "caution": "Some of these results are doubtful; see the notes after them.", "structure": {"cell": {"a": 4.668, "b": 5.002, "c": 5.707, "alpha": 87.1, "beta": 85.89, "gamma": 88.27}, "sites": [["Mn", "2i", 0.0005, 0.2466, 0.3441], ["Ta", "2i", 0.4879, 0.2529, 0.8309], ["O", "2i", 0.2267, 0.9168, 0.388], ["O", "2i", 0.2323, 0.4354, 0.6327], ["O", "2i", 0.2748, 0.4205, 0.1206], ["O", "2i", 0.2801, 0.933, 0.8966]], "relaxed_in": "r²SCAN+U (U = 1.7 eV on Mn)", "starting_structure": "a calculated one from the Materials Project"}, "values": {"band_gap_eV": 2.32, "gap_type": "indirect, but nearly direct", "least_direct_gap_eV": 2.35, "numerical_error_eV": 0.19, "band_gap_with_spin_orbit_eV": 2.32, "band_gap_in_r²SCAN_eV": 0.99, "quasiparticle_weight_at_valence_top": 0.71, "quasiparticle_weight_at_conduction_bottom": 0.71}, "ground_state": {"method": "r²SCAN+U", "program": "our DFT code", "energy_above_hull_meV_per_atom": 0, "band_gap_eV": 1.35, "band_gap_with_spin_orbit_eV": 1.35, "magnetic_order": "antiferromagnetic"}, "notes_on_the_results": {"notes": ["Other k-points, in another valley or along a flat band, lie so near an edge in energy that whether the gap is direct is too close to tell.", "By their charge within the atoms' spheres, the states at the top are 50% Mn d and 36% O p, and those at the bottom 55% Mn d, 17% O p and 15% Ta d. In these runs r²SCAN's own gap is 0.99 eV. The electrons' permittivity ε∞, in the RPA on r²SCAN's orbitals, is 5.8 on the finest mesh. The quasiparticles' weights Z are 0.71 at the top and 0.71 at the bottom.", "Convergence: meshes of 4 and 8 k-points, with the screening and the empty bands cut off at 100 eV, put the two edge states 2.36 eV apart. Extrapolating the mesh changes that by 0.00 eV, and extrapolating the basis by −0.04 eV. These steps are numerical, and only their sum is G₀W₀'s gap. The basis's effect was found on a coarse mesh, in the chemical cell with parallel spins, with cutoffs of up to 400 eV, and carried to these states by a fit on their orbitals. The gap's numerical error is about ±0.19 eV, mostly from the basis.", "With spin–orbit coupling and the spins along c, the gap is 2.32 eV. The shifts are those of like states in PBEsol+U, at the edges' k-points and others near them in energy. They are found in a fixed potential, so any reordering of the d orbitals is left out. Self-consistent r²SCAN+U was tried first, but didn't finish, or didn't reach this state or find its like levels."]}, "run_times": {"this_property": ["Our DFT code, r²SCAN+U single point with band energies (24 atoms, 144 k-points, bands at 1 k-point, spin-polarised): 12 s on 16 vCPUs (AMD EPYC)."]}}